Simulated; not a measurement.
{"formula": "Zr3P2", "space_group": "Pnma", "property": "relaxed structure and formation energy", "method": {"name": "r²SCAN", "program": "dft", "known_error": "On compounds other than oxides and halides in our tests, it missed measured formation enthalpies by 0.06 eV per atom and volumes by 1.6% on average. Its competing phases and elements may have used any of our builds. Put on one zero, their energies agreed within 0.13 meV per atom in nine of ten, but about one magnetic run in fifty ended in another state."}, "notes": ["A learned potential took the relaxation's first steps, and DFT finished it. No distortion of lower symmetry was looked for, except any that an order of spins or orbitals brings, so the crystal may be unstable against one.", "The hull is built from a list of measured and predicted phases of these elements, in the same method. Most of those were relaxed by a learned potential and then loosely by DFT, which in a few left the potential's cell as it was.", "In our tests the cohesive energies of 22 transition metals missed by 0.4 eV per atom on average, and a compound carries its elements' errors in proportion.", "The states at the Fermi level are averaged over about 0.1 eV.", "A label such as Zr1 counts that element's sites, in the structure's order.", "The formation energy is relative to ω-Zr (lower in r²SCAN than its usual form) and black P (measured enthalpies usually start from red P or else from white P, which lies higher).", "Our list of phases has no other structure of this formula, so none was compared."], "values": {"formation_energy_eV_per_atom": -1.387, "energy_above_hull_meV_per_atom": 0, "cohesive_energy_eV_per_atom": 6.16, "band_gap_eV": 0.0, "states_at_fermi_level_per_eV_per_atom": 0.47, "unenhanced_sommerfeld_coefficient_mJ_per_K2_per_mol_of_atoms": 1.12, "density_g_per_cm3": 5.94, "volume_Å3_per_atom": 18.77, "magnetic_order": "none", "dimensions_of_bonding": 3, "is_polar": false, "nearest_neighbours_Å": {"Zr–P": 2.64}, "neighbours": {"Zr1": "5 P (2 at 2.66, 2 at 2.69 and 1 at 2.76 Å) and 11 Zr at 3.26 to 3.71 Å", "Zr2": "5 P (4 at 2.66 to 2.75 and 1 at 3.09 Å) and 10 Zr at 3.11 to 3.71 Å", "Zr3": "5 P (3 at 2.64 and 2 at 2.72 Å) and 9 Zr at 3.11 to 3.68 Å", "P1": "8 Zr (7 at 2.69 to 2.76 and 1 at 3.09 Å)", "P2": "7 Zr (3 at 2.64, 3 at 2.66 and 1 at 2.75 Å)"}, "lowest_mixture_of_other_formulas": [{"formula": "Zr14P9", "space_group": "Pnnm", "share_of_atoms": 0.92, "formation_energy_eV_per_atom": -1.367, "structure_is_from": "the Materials Project"}, {"formula": "ZrP", "space_group": "P6_3/mmc", "share_of_atoms": 0.08, "formation_energy_eV_per_atom": -1.557, "structure_is_from": "the Materials Project"}], "energy_above_that_mixture_meV_per_atom": -5}, "structure": {"cell": {"a": 10.288, "b": 3.675, "c": 9.929}, "sites": [["Zr", "4c", 0.0456, 0.25, 0.1271], ["Zr", "4c", 0.2177, 0.25, 0.7986], ["Zr", "4c", 0.3772, 0.25, 0.0651], ["P", "4c", 0.3074, 0.25, 0.5011], ["P", "4c", 0.4758, 0.25, 0.82]], "relaxed_in": "r²SCAN", "before_relaxation": {"source": "a calculated one from the Open Quantum Materials Database", "space_group": "Pnma", "cell": {"a": 10.291, "b": 3.674, "c": 9.949}, "sites": [["Zr", "4c", 0.0459, 0.25, 0.1265], ["Zr", "4c", 0.2177, 0.25, 0.7975], ["Zr", "4c", 0.378, 0.25, 0.0644], ["P", "4c", 0.3072, 0.25, 0.5], ["P", "4c", 0.4757, 0.25, 0.819]]}}, "notes_on_the_results": {"notes": ["Through its 5 P, Zr1 shares edges with 11 Zr, and corners with 11 Zr (Zr–P–Zr 129 to 149°). Through its 5 P, Zr2 shares a face with 1 Zr, edges with 7 Zr, and corners with 16 Zr (Zr–P–Zr 84 to 150°). Through its 5 P, Zr3 shares a face with 1 Zr, edges with 8 Zr, and corners with 13 Zr (Zr–P–Zr 124 to 147°).", "The relaxed crystal is itself among the listed phases, one built by analogy with a form of Hf₃P₂.", "No lower state came from starting with parallel or opposed spins."]}, "run_times": {"relaxation_and_ground_state": ["The learned potential PET-MAD, first guess at the structure, which DFT may not use (20 atoms): 11 s on 4 vCPUs (Intel Xeon).", "r²SCAN single point, 3 runs (20 atoms): from 21 s (90 k-points, light settings) to 30 s (24 k-points, spin-polarised) on 4 vCPUs (Intel Xeon), summing to 74 s.", "r²SCAN single point, 9 runs: from 7 s (20 atoms, 90 k-points, spin-polarised, light settings) to 55 s (40 atoms, 54 k-points, spin-polarised, light settings) on 16 vCPUs, summing to 3.2 min.", "r²SCAN relaxation (20 atoms, 108 k-points, 6 steps): 12 s on 16 vCPUs (AMD EPYC).", "r²SCAN single point with band energies (20 atoms, 126 k-points, bands at 138 k-points): 10 s on 16 vCPUs (AMD EPYC).", "Together these used 64 vCPU-minutes."]}}